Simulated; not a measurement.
{"formula": "CaLaRu2Ge2", "space_group": "P4mm", "property": "electric field gradients and quadrupole couplings", "method": {"name": "r²SCAN", "program": "dft", "known_error": "In our tests on 74 crystals, 83 quadrupole couplings of various elements lay typically 10% from the measured ones, and within 25% four times in five, though small ones can be far off."}, "notes": ["The gradients are for atoms at rest. Vzz is the tensor's principal value of largest size. A coupling is the size of eQVzz/h, for the isotope's tabulated quadrupole moment Q (Stone, IAEA, INDC(NDS)-0833, 2021). A site's number counts its element's sites in the structure's order."], "caution": "Some of these results are doubtful; see the notes after them.", "values": {"sites": {"Ca": {"Vzz_1e21_V_per_m2": -0.84, "asymmetry": 0.0, "isotope": "43Ca", "quadrupole_coupling_size_MHz": 0.827, "highest_NQR_line_MHz": 0.177}, "La": {"Vzz_1e21_V_per_m2": -4.18, "asymmetry": 0.0, "Vzz_axis": "along c (towards a neighbouring Ge)", "isotope": "139La", "quadrupole_coupling_size_MHz": 20.8, "highest_NQR_line_MHz": 4.46}, "Ru": {"Vzz_1e21_V_per_m2": 5.39, "asymmetry": 0.5, "isotope": "101Ru", "quadrupole_coupling_size_MHz": 59.9, "highest_NQR_line_MHz": 17.2}, "Ge1": {"Vzz_1e21_V_per_m2": -0.36, "asymmetry": 0.0, "isotope": "73Ge", "quadrupole_coupling_size_MHz": 1.7, "highest_NQR_line_MHz": 0.284}, "Ge2": {"Vzz_1e21_V_per_m2": 0.17, "asymmetry": 0.0, "isotope": "73Ge", "quadrupole_coupling_size_MHz": 0.784, "highest_NQR_line_MHz": 0.131}}}, "structure": {"cell": {"a": 4.345, "c": 6.802}, "sites": [["Ca", "1a", 0, 0, 0], ["La", "1b", 0.5, 0.5, 0.3777], ["Ru", "2c", 0.5, 0, 0.6919], ["Ge", "1a", 0, 0, 0.5078], ["Ge", "1b", 0.5, 0.5, 0.8735]], "relaxed_in": "r²SCAN", "starting_structure": "a calculated one from the Open Quantum Materials Database"}, "ground_state": {"method": "r²SCAN", "program": "dft", "energy_above_hull_meV_per_atom": 0, "magnetic_order": "none"}, "notes_on_the_results": {"notes": ["At Ca, Ru, Ge1 and Ge2, a coarser mesh of k-points may change the gradient by up to a quarter, or by 0.04 × 10²¹ V/m² where it is small."]}, "run_times": {"this_property": ["r²SCAN single point with electric field gradients (6 atoms, 3,072 k-points): 19 s on 16 vCPUs (AMD EPYC).", "r²SCAN single point with electric field gradients (6 atoms, 1,440 k-points): 42 s on 4 vCPUs (AMD EPYC).", "Together these used 7.9 vCPU-minutes."]}}